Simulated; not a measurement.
{"step": "(EtCp)* → cyclo[C(CHCH3)CHCHCHCH]* + H*", "abbreviations": {"EtCp": "ethylcyclopentadienyl, C7H9"}, "face": "Co(0001)", "about": "Part of a network of reactions for the thermal atomic layer deposition of Co on itself. The slab was cut from the crystal at rev-vdW-DF2's lattice (a = 2.478, c = 4.003 Å), and is 6.0 Å thick, with its lowest 50% of atoms held. It's a magnet in rev-vdW-DF2, with up to 1.7 μB on an atom, and the learned potentials that proposed its structures take no spin. In rev-vdW-DF2's tests of this slab with Cl, CO and an adatom, a finer k-mesh than the energies' moved an energy of adsorption by up to 0.02 eV (1.2%), a wider cell (where the site was the same) by 0.01 eV (0.7%), and more held layers by 0.02 eV (0.9%), where the percentages are of those energies' mean size. r²SCAN+rVV10 makes the clean slab a stronger magnet than rev-vdW-DF2 does (1.80 μB an atom against 1.67), and can stand apart on it: counted from CH₄ and H₂, it puts a C atom 0.67 eV higher, against at most 0.13 on the pure metals without spin.", "method": "Plane-wave PAW DFT in our DFT code. rev-vdW-DF2 made the structures and vibrations, from starts that learned potentials proposed, and r²SCAN+rVV10, optB88-vdW and RPBE are single points on those structures. optB88-vdW is close kin to rev-vdW-DF2, so their agreement shows little, and RPBE has no dispersion, so it binds large fragments too weakly. A star marks what is adsorbed. Each fragment is alone in its cell on a clean face, where a film that grows is crowded and rough. Energies are electronic, with no zero-point energy unless they say so. The slab is Co64, with its lowest 32 atoms held, in a cell of 0.85 nm² by 22.5 Å, with a dipole correction. Its k-mesh is 2×2 shifted for structures and 3×3 shifted for energies, which are extrapolated from a Gaussian smearing of 0.2 eV. Each energy had a search for lower electronic states. rev-vdW-DF2's also tested for a magnet, and the other methods have spin only where it found one. Wavenumbers are with the slab held still, so by the reduced mass the stretch of a bond to one of its atoms is too low, by up to about half where that atom is much the lighter. Reactants and products are each at their lowest found, and apart, from runs that aren't among those timed here. Atoms count as bonded within 1.22 times the sum of their covalent radii plus 0.1 Å, and hollows of different stacking aren't told apart.", "search": "The learned potential PET-MAD began 18 scans and 40 guesses with the bonds half made, and refined the lowest, which it also tried at 24 other places. Another learned potential climbed from 32 copies of the lowest tops. DFT tried 2 of the lowest paths, and a lower one may exist. Moves between sites and conformers are taken to be faster than the step. One calculator jumped between all these structures, which is the likely cause of any warning on its trajectory's energy.", "known_errors": ["Against 15 barriers of small molecules on Ru, Rh, Ir and NiAl, derived from measurements (three are those of functionals that match molecular beams, one of them RPBE), the mean absolute error was 0.41 eV (46% of the mean size) in rev-vdW-DF2, 0.50 (55%) in r²SCAN+rVV10, 0.35 (39%) in optB88-vdW and 0.16 (18%) in RPBE. On average rev-vdW-DF2 put the 7 from the gas 0.56 eV (77%) too low, the 5 splittings on the surface 0.29 eV (31%) too low and the 3 recombinations 0.28 eV (22%) too high. In rev-vdW-DF2, 29 differences between them of over 0.2 eV (0.87 on average) were 58% off, and 86% had the right sign. So rev-vdW-DF2 missed our pass mark (0.2 eV and 25%, with differences under 50% off and 85% right in sign). RPBE met it. Trends between faces are barely tested. No measured case had a halogen, a precursor or a large ligand, or was on Mo or a silicide.", "A random 162 steps were searched again on PET-MAD alone, about three times as hard and from another seed. In rev-vdW-DF2 its top was over 0.1 eV lower (about 14% of a typical barrier) in 24, and that much higher in 11. Only 10 of the lower ones were converged saddles that lead to the products, and those were at most 0.5 eV lower.", "As a test of the program alone, VASP made r²SCAN+rVV10 single points on the same structures for 1099 steps of smaller fragments without spin. Its barriers differed from our DFT code's by a mean 0.004 eV (0.6% of their mean size), and by at most 0.03."], "outcome": "The top is a saddle that was converged on DFT's forces, with a negative curvature along its mode. DFT relaxations from its two sides gave the structures before and after it. Those could stop at 0.05 eV/Å, so either may be a shelf and no true minimum.", "top_above_the_reactants_eV": {"rev-vdW-DF2": 0.44, "r²SCAN+rVV10": 0.54, "optB88-vdW": 0.52, "RPBE": 0.73, "range": "0.29 eV, 52% of their mean size (0.10 eV without RPBE)"}, "reaction_energy_eV": {"rev-vdW-DF2": -0.19, "r²SCAN+rVV10": -0.1, "optB88-vdW": -0.15, "RPBE": 0.15, "range": "0.34 eV, 231% of their mean size (0.09 eV without RPBE)", "signs": "differ, but only by RPBE's"}, "rates": {"about": "By transition-state theory, at kT/h over the highest in free energy of the top and the two sides, with no tunnelling, diffusion or count of equivalent paths. Where two fragments meet, a constant is per site, and is to be multiplied by both coverages. The adsorbate's atoms vibrate harmonically on a rigid slab, with imaginary modes and those under 50 cm⁻¹ raised to that, which understates the entropy of what is loosely bound.", "°C": [200, 300, 400], "forward": {"rev-vdW-DF2_zero_point_change_to_the_top_eV": -0.15, "rev-vdW-DF2_prefactor_over_the_top_at_300_°C_per_s": "3.9e+12", "log10_rate_constant_per_s": {"rev-vdW-DF2": [9.5, 10.0, 10.5], "r²SCAN+rVV10": [8.4, 9.2, 9.7], "optB88-vdW": [8.7, 9.4, 9.9], "RPBE": [6.4, 7.5, 8.3], "range": [3.1, 2.5, 2.2], "range_without_RPBE": [1.1, 0.8, 0.8]}}, "backward": {"rev-vdW-DF2_zero_point_change_to_the_top_eV": -0.02, "rev-vdW-DF2_prefactor_over_the_top_at_300_°C_per_s": "1.6e+13", "log10_rate_constant_per_s": {"rev-vdW-DF2": [6.6, 7.8, 8.7], "r²SCAN+rVV10": [6.5, 7.7, 8.6], "optB88-vdW": [6.3, 7.5, 8.4], "RPBE": [7.1, 8.2, 9.0], "range": [0.8, 0.7, 0.6], "range_without_RPBE": [0.3, 0.3, 0.3]}}}, "in_rev-vdW-DF2": {"apart": {"(EtCp)*": "C to 1 Co (×4); C to 2 Co", "cyclo[C(CHCH3)CHCHCHCH]*": "C to 1 Co (×5)", "H*": "H to 3 Co"}, "along_the_path": {"before": {"eV_against_the_top_on_the_structures_mesh": -0.28, "parting_C5–H7_Å": 1.11, "bonded": "C to 1 Co (×5)"}, "top": {"eV_against_the_top_on_the_structures_mesh": 0.0, "parting_C5–H7_Å": 1.48, "bonded": "C to 1 Co (×6); H to 1 Co"}, "after": {"eV_against_the_top_on_the_structures_mesh": -0.37, "parting_C5–H7_Å": 2.26, "bonded": "C to 1 Co (×5); H to 3 Co"}}, "at_the_top": {"bonds_to_the_slab_Å": {"C5–Co(s)": [2.17], "H7–Co(s)": [1.59], "C8–Co(s)": [2.3], "C9–Co(s)": [2.01], "C11–Co(s)": [2.14], "C13–Co(s)": [2.17], "C15–Co(s)": [2.0]}, "own_bonds_Å": {"C1–C5": 1.52, "C5–C8": 1.46, "C8–C9": 1.46, "C9–C11": 1.47, "C11–C13": 1.45, "C8–C15": 1.46, "C13–C15": 1.47}, "bader_charge_e": -0.58, "bader_charges_e": {"C1": 0.03, "C5": -0.08, "C8": -0.11, "C9": -0.14, "C11": -0.14, "C13": -0.15, "C15": -0.14}, "work_function_eV": {"clean": 5.21, "with_it": 3.92}, "d_band_centre_of_the_bonded_atoms_when_clean_eV": -1.39, "moment_of_the_cell_μB": {"clean": 106.89, "with_it": 104.52}, "largest_move_of_a_slab_atom_Å": 0.16, "wavenumbers_cm-1": "849i 49 70 82 174 215 244 246 269 358 406 434 561 571 598 635 726 735 737 770 851 854 948 956 963 1014 1020 1040 1098 1153 1187 1249 1278 1291 1328 1357 1373 1427 1433 1660 2915 2969 2984 2999 3052 3068 3074 3084", "structure_Å": "C1 0.00 0.00 3.14; H2 0.67 0.72 2.64; H3 -0.98 0.49 3.25; H4 0.40 -0.22 4.14; C5 -0.14 -1.28 2.33; H6 -0.89 -1.97 2.75; H7 -1.06 -0.77 1.31; C8 1.10 -2.00 2.00; C9 2.45 -1.43 2.03; H10 2.68 -0.48 2.52; C11 3.40 -2.55 2.04; H12 4.40 -2.45 2.47; C13 2.65 -3.78 2.02; H14 3.03 -4.72 2.44; C15 1.22 -3.45 2.01; H16 0.48 -4.09 2.50; Co(s) -0.10 -1.30 0.16; Co(s) 2.42 -1.25 0.02; Co(s) 3.63 -3.46 0.11; Co(s) 1.11 -3.51 0.01"}}, "run_times": ["a search for a fragment's poses with the learned potential PET-MAD (80 atoms): 612 s on 16 vCPUs (AMD EPYC).", "a search for a step's saddles with the learned potential PET-MAD (80 atoms): 983 s on 16 vCPUs (AMD EPYC).", "rev-vdW-DF2 search for a saddle and its ends in our DFT code, with the learned potential PET-MAD choosing the steps, 2 runs (80 atoms): 1,402 to 1,905 s each on 16 vCPUs (Intel Xeon).", "rev-vdW-DF2 relaxation of a slab in our DFT code (64 atoms): 82 s on 16 vCPUs (Intel Xeon).", "rev-vdW-DF2 single point on a slab in our DFT code, with a search for lower electronic states, 3 runs (64 to 80 atoms): 138 to 378 s each on 16 vCPUs (AMD EPYC, Intel Xeon).", "r²SCAN+rVV10 single point on a slab in our DFT code, with a search for lower electronic states, 2 runs (64 to 80 atoms): 241 to 323 s each on 16 vCPUs (AMD EPYC).", "optB88-vdW single point on a slab in our DFT code, with a search for lower electronic states, 2 runs (64 to 80 atoms): 277 to 366 s each on 16 vCPUs (Intel Xeon).", "RPBE single point on a slab in our DFT code, with a search for lower electronic states, 2 runs (64 to 80 atoms): 124 to 158 s each on 16 vCPUs (AMD EPYC).", "searches for saddles and their ends with a learned potential, and not DFT (80 atoms): 13 s on one shared H100.", "rev-vdW-DF2 force constants of an adsorbate by finite differences in our DFT code, 3 runs (80 atoms): 643 to 1,022 s each on 16 vCPUs (AMD EPYC, Intel Xeon)."]}